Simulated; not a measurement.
{"formula": "Sr3CoTa2O9", "space_group": "P-3m1", "property": "effective masses", "method": {"name": "r²SCAN+U without spin–orbit coupling or phonons, as the bare bands' conductivity masses, averaged over each edge's carriers at 300 K", "program": "The DFT code and BoltzTraP2 26.3.1"}, "notes": ["A carrier's mass is the harmonic mean over directions.", "The distance to the next band is the least at one k-point, among the states within 0.1 eV of the edge.", "The masses are averaged over magnetic domains.", "Spin–orbit coupling on its heavy atoms can change the masses markedly.", "The moments are held in their order, which a real crystal may have lost at 300 K. Another order, even of nearly the same energy, can halve or double a heavy mass.", "These masses can depend strongly on the U, and with the same U two codes differed by a quarter in one of our tests. Real carriers in such a crystal may hop as small polarons, which are left out.", "The remaining notes are on the crystal's structure and ground state.", "In our tests on oxides, the gap in r²SCAN with a U missed measured ones by 0.5 eV on average, and was about as often too wide as too narrow.", "r²SCAN+U can choose the wrong magnetic order, or give one to a crystal that really has none."], "caution": "Some of these results are doubtful; see the notes after them.", "values": {"electron_mass_mₑ": 0.84, "electron_masses_by_direction_mₑ": {"in the ab plane": 0.77, "along c": 1.0}, "electron_density_of_states_mass_mₑ": 0.8, "effective_density_of_conduction_states_at_300_K_per_cm3": 1.8e+19, "distance_to_the_next_conduction_band_of_its_spin_eV": 0.58, "hole_mass_mₑ": 6.6, "hole_masses_by_direction_mₑ": {"in the ab plane": 4.7, "along c": 44}, "hole_density_of_states_mass_mₑ": 7.6, "effective_density_of_valence_states_at_300_K_per_cm3": 5.3e+20, "distance_to_the_next_valence_band_of_its_spin_eV": 0.05}, "structure": {"cell": {"a": 5.663, "c": 6.984}, "sites": [["Sr", "1a", 0, 0, 0], ["Sr", "2d", "1/3", "2/3", 0.3406], ["Co", "1b", 0, 0, 0.5], ["Ta", "2d", "1/3", "2/3", 0.8229], ["O", "3e", 0.5, 0, 0], ["O", "6i", 0.17, 0.83, 0.6735]], "relaxed_in": "r²SCAN+U (U = 2.3 eV on Co)", "starting_structure": "a calculated one, made by putting other elements into a structure from the Materials Project or the Crystallography Open Database and relaxing it with the learned potential PET-OMat"}, "ground_state": {"method": "r²SCAN+U", "program": "dft", "energy_above_hull_meV_per_atom": 0, "magnetic_order": "antiferromagnetic"}, "notes_on_the_results": {"notes": ["The magnetic cell is twice as large as the crystal's primitive cell. That folds the bands, so the next band can be the same one, brought from another wavevector."], "on_the_method": {"known_error": "We have no test on magnets or on bands as narrow as its holes', whose masses depend strongly on the functional and the U, and whose real carriers often hop as small polarons."}}, "run_times": {"this_property": ["r²SCAN+U single point with band energies, 5 runs (30 atoms, 144 k-points, spin-polarised): from 59 s (bands at 46 k-points) to 2.7 min (bands at 320 k-points) on 16 vCPUs (AMD EPYC), summing to 9.3 min.", "BoltzTraP2, band interpolation and Boltzmann transport (30 atoms, 8 bands, 474 irreducible k-points): 6 s on 4 vCPUs (AMD EPYC).", "Together these used 2.5 vCPU-hours."]}}